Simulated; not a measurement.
{"formula": "SrC2O2N2", "space_group": "R3c", "property": "point defect", "of": {"defect": "F on O's site", "site": ["O", "18b", 0.1704, 0.4175, 0.5421]}, "method": {"name": "HSE06 supercell at one k-point, with the atoms held where r²SCAN left them after a search in PBEsol, and corrected for its size", "program": "VASP 6.6.1, with our DFT code for the band gap and the permittivities, and pydefect 0.10.1 for the correction"}, "notes": ["The study in r²SCAN has these doubts. A charge more negative than −1 would be unusual for this defect, and isn't counted. Its last electrons may be trapped on the host's atoms beside it. Whether a charge more negative than −1 is stable isn't known, since that turns on an energy that this method can't give. The hybrid ran only on its structures, so a level beside a charge of −2 isn't settled here either.", "Only the nearest neighbours are listed, so longer bonds may be left out.", "The remaining notes are on the crystal's structure and ground state.", "The gap in r²SCAN is typically 20 to 30% too narrow, by our tests."], "caution": "Some of these results are doubtful; see the notes after them.", "structure": {"cell": {"a": 11.914, "c": 12.56}, "sites": [["Sr", "18b", 0.0049, 0.3573, 0], ["C", "18b", 0.1204, 0.022, 0.1416], ["C", "18b", 0.1263, 0.0423, 0.8811], ["O", "18b", 0.141, 0.4278, 0.8132], ["O", "18b", 0.1704, 0.4175, 0.5421], ["N", "18b", 0.023, 0.1247, 0.6405], ["N", "18b", 0.0442, 0.1306, 0.3827]], "relaxed_in": "r²SCAN", "starting_structure": "a measured one from the Crystallography Open Database"}, "values": {"host_band_gap_eV": 5.38, "stable_charges": [1, -1], "further_charges_may_be_stable": true, "transition_levels": [{"charges": "+1/-1", "above_valence_band_eV": 3.22, "below_conduction_band_eV": 2.16}]}, "ground_state": {"method": "r²SCAN", "program": "our DFT code", "energy_above_hull_meV_per_atom": 0, "magnetic_order": "none"}, "notes_on_the_results": {"notes": ["Charges from +1 to −3 were calculated, in a supercell of 84 atoms whose images lie 10.8 Å apart. There, at one mean-value k-point, away from Γ, VASP relaxed 19 defect structures with PBEsol, and then, with r²SCAN, the best at each charge that the defect held. A relaxation stops, often at its first step in the second functional, once it is predicted to gain under 4 meV more in the first or 8 meV in the second, and that gain is counted. One that runs out of steps may have up to 50 meV left. The size correction (after Kumagai and Oba) uses a static permittivity of 8.8 to 8.9 by axis. Of two sites it is on the one that is lowest at a charge of +1, by 0.19 eV in PBEsol. Its other charges were started only there, and on another site its levels may differ.", "VASP then ran HSE06 on five of the defect's structures and on the perfect cell, with the atoms held. Those are the states that were stable in r²SCAN or might become so, and the hybrid hasn't tested any other charge. The valence-band top is the perfect cell's highest level, moved by r²SCAN's step from its k-point to the true top, and the gap of 5.4 eV is HSE06's by our DFT code.", "As the Fermi level rises through the gap, the defect's charge seems to go from +1 to −1, then −2. (+1/−1) lies 3.22 eV above the valence-band top and 2.16 eV below the conduction-band bottom. It takes more than one electron at once (negative U), and there the charge 0 lies 0.31 eV higher. (−1/−2) isn't settled, and came out 4.92 eV above the valence-band top and 0.46 eV below the conduction-band bottom.", "Counting from the valence-band top, the study from r²SCAN's energies, in the same gap, has (+1/−1) at 3.06 eV; (−1/−2) at 4.88 eV. Not all of that study's levels are settled.", "At a charge of +1, it has 1 C at 1.38 Å, where O had 1 C at 1.29 Å. At a charge of −1, it has 3 Sr at 2.35 to 2.45 Å, 1 N at 2.69 Å, 1 C at 2.73 Å and 1 O at 2.87 Å, where O had 1 C at 1.29 Å and 1 Sr at 2.54 Å, and lies 1.2 Å off the site. At a charge of −2, with one unpaired electron and 64% of the atoms' spin on one C, it has 3 Sr at 2.37 to 2.43 Å, 1 O at 2.85 Å and 1 N at 2.88 Å, where O had 1 C at 1.29 Å and 1 Sr at 2.54 Å (of which 1 C is now 2.89 Å away), and lies 0.9 Å off the site, and one C atom has moved 1.2 Å away from the defect's site.", "HSE06 often makes so wide a gap too narrow, by a few tenths of an eV or, in the widest, by over 2 eV, so levels may lie further from one edge or both than is given, and one just inside the true gap may be missed."], "on_the_method": {"known_error": "Twenty donors' levels were 0.13 eV from measured ones on average, but the eight deeper than 0.1 eV were 0.3 off and the worst 1.2."}}, "run_times": {"this_property": ["Our DFT code, r²SCAN single point (42 atoms, 3×3×3 k-mesh): 23 s on 4 vCPUs (Intel Xeon 6975P-C).", "Our DFT code, HSE06 single point with band energies (42 atoms, 3×3×3 k-mesh, bands at 1 k-point): 2.4 min on 16 vCPUs (AMD EPYC).", "Our DFT code, r²SCAN single point with band energies (42 atoms, 54 k-points, bands at 4 k-points): 15 s on 16 vCPUs (AMD EPYC).", "Our DFT code, r²SCAN DFPT Γ-point phonons, permittivity and Born charges with their ground state (42 atoms, 3×3×3 k-mesh, further k-points of its own for the field's response): 3.0 min on 16 vCPUs (AMD EPYC).", "pydefect, finite-size charge corrections, 24 runs: 2 to 3 s each on 4 vCPUs, summing to 58 s.", "Its runs, timed or not, include those on the perfect crystal, and the semilocal search for the defect's structures."]}}